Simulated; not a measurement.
{"formula": "YTaFe", "space_group": "P4/nmm", "property": "optical response and colour of a metal", "method": {"name": "r²SCAN", "program": "dft", "known_error": "In our tests on 21 metals, its reflectance near 633 nm missed the measured one by 4 percentage points in the median, but by 19 to 28 in copper, TiN and AuAl₂, and in an earlier test by 38 in VN."}, "notes": ["The spectrum is that of independent particles, without local fields or spin–orbit coupling. The free electrons' damping isn't calculated, but taken as 0.1 eV. The transitions between bands are smeared by 0.1 eV, and their lifetimes, which would smooth peaks and dips, are left out.", "A reflectance is a flat surface's at normal incidence, and the colour is that of its mirror reflection in daylight. They and ε are means over polarisations. The film is free-standing and has that mean ε, and the sunlight is AM1.5G. The sphere is far smaller than the wavelength, and a value for a range is a mean over photon energy. The dip is the lowest clear local minimum from 390 to 750 nm, and its place is only rough.", "These are the figures of the magnetic order that is given, and can change much with that order. The plasma energy and colour can be far off if the moments are false.", "The lowest plasmon is taken as the first energy at which ε₁ rises through zero with an ε₂ under 2, or under 5 if that zero is sharp. The strongest peak of energy loss can lie far higher. Over 8 eV ε₁ often grazes zero, so the plasmon can be many eV wide, and another zero could have counted. Its energy hasn't been tested against measurement.", "The remaining notes are on the crystal's structure and ground state.", "r²SCAN puts the magnetic metals Cr, Fe and Co too low in energy beside many of their compounds, so one that has been made can seem unstable, most of all where that element is among its competing phases.", "r²SCAN can give a metal moments that are too large, or that the real one lacks, and can choose the wrong order."], "structure": {"origin_choice": 2, "cell": {"a": 4.356, "c": 6.386}, "sites": [["Y", "2c", 0.25, 0.25, 0.3625], ["Ta", "2a", 0.75, 0.25, 0], ["Fe", "2c", 0.25, 0.25, 0.8059]], "relaxed_in": "r²SCAN", "starting_structure": "a calculated one from the Alexandria database"}, "values": {"unscreened_plasma_energy_of_free_electrons_eV": 3.6, "least_unscreened_plasma_energy_over_polarisations_eV": 1.93, "polarisation_of_plasmon_and_onset": "across c", "lowest_plasmon_eV": 14.97, "interband_onset_eV": null, "reflectance_percent": {"450 nm": 52, "550 nm": 52, "633 nm": 49, "650 nm": 50}, "permittivity_at_633_nm": {"ε1": 4.9, "ε2": 19}, "dip_in_reflectance": {"wavelength_nm": 610, "reflectance_percent": 48}, "interband_ε2": {"0.5 eV": 33, "0.75 eV": 20, "1 eV": 24, "1.25 eV": 25, "1.5 eV": 29, "2 eV": 19, "3 eV": 17, "5 eV": 9.4}, "colour_CIELAB": {"L*": 76, "a*": -1, "b*": -1, "C*": 1}, "sunlight_absorbed_by_an_opaque_piece_percent": 46, "daylight_through_a_10_nm_film_percent": 22, "width_of_hyperbolic_range_eV": 0.02, "absorption_of_a_small_sphere_in_water_um2_per_um3": {"400 to 700 nm": 12, "700 to 1350 nm": 5.0}, "mean_interband_ε2_from_800_to_2500_nm": 24}, "ground_state": {"method": "r²SCAN", "program": "dft", "energy_above_hull_meV_per_atom": 179, "magnetic_order": "antiferromagnetic"}, "notes_on_the_results": {"notes": ["The free electrons' plasma energy is 3.60 eV (4.2 across c and 1.9 along c). The plasmon is given for light polarised across c, where the crystal conducts best. That polarisation's ε₁ first rises through zero at 0.91 eV, but with an ε₂ of 22 that is too damped to count as a plasmon. The lowest zero that is sharp, or has little loss, is the plasmon at 14.97 eV.", "Up to 8 eV, the mean ε₂ of the transitions between bands has a local peak of 30 at 1.4 eV. For light polarised across c, the ε₂ of the transitions between bands is already over 1 at 0.3 eV, the lowest energy that is looked at, so no onset is given. A clear window, in which it stays under 1 just above the plasmon, is looked for only where the plasmon lies under 5 eV.", "At 633 nm, depending on the polarisation, it reflects 48% across c and 53% along c, a contrast of 5 points.", "The absorption of a small sphere of it in water has no strong, clear peak between 0.5 and 5 eV, but rises to 57 μm² per μm³ by 5 eV. The sphere's plasmon needs ε₁ near −3.5 and a small ε₂.", "From 0.3 eV, the lowest energy that is looked at, to 0.91 eV, ε₁ is negative for one polarisation and positive for another, and that is the widest of several such stretches. But to count as hyperbolic it has to be larger in size than ε₂ in both, and no such range is 0.05 eV wide. Within that stretch it comes nearest at 0.64 eV, where ε is −26 + 24i across c and 24 + 22i along c."]}, "run_times": {"this_property": ["r²SCAN single point with independent-particle optics (6 atoms, 720 k-points, 180-point k-mesh for the optics, 107 bands, k·p interpolation between the k-points, spin-polarised): 3.0 min on 4 vCPUs (Intel Xeon)."]}}